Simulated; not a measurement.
{"formula": "Rh2PtZn", "space_group": "Cm", "property": "optical response and colour of a metal", "method": {"name": "r²SCAN", "program": "dft", "known_error": "In our tests on 21 metals, its reflectance near 633 nm missed the measured one by 4 percentage points in the median, but by 19 to 28 in copper, TiN and AuAl₂, and in an earlier test by 38 in VN."}, "notes": ["The spectrum is that of independent particles, without local fields or spin–orbit coupling. The free electrons' damping isn't calculated, but taken as 0.1 eV. The transitions between bands are smeared by 0.1 eV, and their lifetimes, which would smooth peaks and dips, are left out.", "A reflectance is a flat surface's at normal incidence, and the colour is that of its mirror reflection in daylight. They and ε are means over polarisations. The film is free-standing and has that mean ε, and the sunlight is AM1.5G. The sphere is far smaller than the wavelength, and a value for a range is a mean over photon energy.", "The lowest plasmon is taken as the first energy at which ε₁ rises through zero with an ε₂ under 2, or under 5 if that zero is sharp."], "structure": {"cell": {"a": 8.944, "b": 2.734, "c": 4.672, "beta": 100.65}, "sites": [["Rh", "2a", 0, 0, 0], ["Rh", "2a", 0.2522, 0, 0.779], ["Pt", "2a", 0.4982, 0, 0.504], ["Zn", "2a", 0.7483, 0, 0.2689]], "relaxed_in": "r²SCAN", "starting_structure": "a calculated one from the Alexandria database"}, "values": {"unscreened_plasma_energy_of_free_electrons_eV": 5.28, "least_unscreened_plasma_energy_over_polarisations_eV": 3.57, "polarisation_of_plasmon_and_onset": "in the direction in which the crystal conducts best", "lowest_plasmon_eV": null, "interband_onset_eV": null, "reflectance_percent": {"450 nm": 65, "550 nm": 68, "633 nm": 71, "650 nm": 70}, "permittivity_at_633_nm": {"ε1": -14, "ε2": 30}, "interband_ε2": {"0.5 eV": 148, "0.75 eV": 87, "1 eV": 56, "1.25 eV": 45, "1.5 eV": 35, "2 eV": 28, "3 eV": 15, "5 eV": 5.4}, "plasmonic_quality_−ε1/ε2_at_633_nm": 0.47, "colour_CIELAB": {"L*": 86, "a*": 0, "b*": 3, "C*": 3}, "sunlight_absorbed_by_an_opaque_piece_percent": 28, "daylight_through_a_10_nm_film_percent": 16, "width_of_hyperbolic_range_eV": 0.0, "absorption_of_a_small_sphere_in_water_um2_per_um3": {"400 to 700 nm": 11, "700 to 1350 nm": 2.8}, "mean_interband_ε2_from_800_to_2500_nm": 67}, "ground_state": {"method": "r²SCAN", "program": "dft", "energy_above_hull_meV_per_atom": 70, "magnetic_order": "none"}, "notes_on_the_results": {"notes": ["The free electrons' plasma energy is 5.28 eV (6.5 along b, 5.3 at 8° from c and 3.6 nearly perpendicular to the bc plane). The plasmon is given for light polarised in the direction in which the crystal conducts best. That polarisation's ε₁ first rises through zero at 6.32 eV, but with an ε₂ of 4.5 that is too damped to count as a plasmon. With such a loss a zero counts only if its width is under a fifth of its energy, and this one's width is 3.43 eV. That polarisation has no plasmon up to 24 eV.", "For light polarised in the direction in which the crystal conducts best, the ε₂ of the transitions between bands is already over 1 at 0.3 eV, the lowest energy that is looked at, so no onset is given.", "At 633 nm, depending on the polarisation, the reflectance runs from 68 to 75%, a contrast of 7 points.", "The absorption of a small sphere of it in water has no strong, clear peak between 0.5 and 5 eV, but rises to 97 μm² per μm³ by 5 eV. The sphere's plasmon needs ε₁ near −3.5 and a small ε₂.", "From 6.33 eV to 6.65 eV, ε₁ is negative for one polarisation and positive for another, and that is the widest of several such stretches. But to count as hyperbolic it has to be larger in size than ε₂ in both, and no such range is 0.05 eV wide. Within that stretch it comes nearest at 6.52 eV, where ε is −1.0 + 5.0i at 49° from a and 0.41 + 5.0i along b."]}, "run_times": {"this_property": ["r²SCAN single point with independent-particle optics (4 atoms, 1,024 k-points, 68 bands, k·p interpolation between the k-points): 2.6 min on 4 vCPUs (Intel Xeon)."]}}